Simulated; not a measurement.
{"material": "Ru(0001) on V-ended VB₂(0001) (aluminium diboride structure)", "family": "metal films on borides", "design": {"metal": "Ru(0001)", "substrate": "VB2(0001):V"}, "interface": "Ru(0001) on V-ended VB₂(0001) (aluminium diboride structure)", "metal_structure": "hcp", "model": "A clean film on a clean face, at 0 K. It is strained to a common cell with at least six of its atoms to a layer, and never to a smaller one or a multiple of that, even where the two lattices match, so it usually meets the face at many different sites. The work of adhesion is the work to part them, or twice the metal's surface energy if that is less. The contact angle follows from it by the Young–Dupré equation.", "method": "r²SCAN+rVV10 with PAW at 450 eV, in the DFT code. The learned potential PET-MAD searched for the face's reconstruction and the film's placing, and DFT relaxed the lowest that it found, with the ceramic's lower half held and the film's outer layers rigid. There is no dipole correction. Each material's crystal and surface energy, and an insulator's band edges, were calculated once beforehand, and aren't among this design's timed runs.", "check_against_measurements": {"summary": "The work of adhesion was compared with published wetting, mostly read at second hand (Samsonov 1973, Passerone 2006 and 2007, and others). Nearly all is of liquid drops, whose works were divided by 0.78, the median ratio of the liquids' measured tensions to the calculated surface energies. On 18 pairs, changes were 1.21 J/m² off, against 1.36 for predicting none. All 18 were calculated to wet fully, though 13 were measured at over 90°, perhaps on oxidised faces. Each value is then twice the metal's surface energy, whatever the substrate. With one disputed pair, Cu on TiB₂, the method is no better than predicting no change. The height is unchecked. Those pairs are all on TiB₂, ZrB₂ and HfB₂, so the other borides are unchecked, as are films of Sb, Bi and compounds.", "properties": {"work of adhesion": {"bar": "missed, with an error in a change of 1.21 J/m² where at most 0.45 was allowed, and 55% of signs right where 80% were needed", "least_change_taken_as_resolved": "1.3 J/m²"}}}, "work_of_adhesion_J_per_m2": 6.06, "work_to_part_J_per_m2": 6.06, "work_to_part_before_sides_relax_J_per_m2": 6.42, "work_to_part_by_PET_MAD_J_per_m2": 5.39, "contact_angle_degrees": 30, "metal_surface_energy_J_per_m2": 3.24, "ceramic_surface_energy_mean_of_both_faces_J_per_m2": 3.79, "first_layer_above_highest_ceramic_atom_angstrom": 2.14, "first_layer_to_nearest_ceramic_atom": {"Ru–B": {"least_angstrom": 3.59, "mean_angstrom": 3.67}, "Ru–V": {"least_angstrom": 2.32, "mean_angstrom": 2.45}}, "area_angstrom2": 54.0, "film_principal_strains": [-0.0239, -0.0239], "angle_as_laid_between_film_shortest_in_plane_bond_and_face_shortest_repeat_degrees": 19.1, "k_mesh": [4, 4, 1], "structure_relaxed_by_PET_MAD": {"cell_angstrom": [[-7.459, 2.584, 0.0], [1.492, -7.751, 0.0], [0.0, 0.0, 27.119]], "elements": ["B", "B", "B", "B", "B", "B", "B", "B", "B", "B", "B", "B", "B", "B", "V", "V", "V", "V", "V", "V", "V", "B", "B", "B", "B", "B", "B", "B", "B", "B", "B", "B", "B", "B", "B", "V", "V", "V", "V", "V", "V", "V", "B", "B", "B", "B", "B", "B", "B", "B", "B", "B", "B", "B", "B", "B", "V", "V", "V", "V", "V", "V", "V", "Ru", "Ru", "Ru", "Ru", "Ru", "Ru", "Ru", "Ru", "Ru", "Ru", "Ru", "Ru", "Ru", "Ru", "Ru", "Ru", "Ru", "Ru", "Ru", "Ru", "Ru", "Ru", "Ru", "Ru", "Ru", "Ru", "Ru", "Ru", "Ru", "Ru", "Ru", "Ru", "Ru", "Ru", "Ru", "Ru"], "positions_angstrom": [[-2.983, -3.444, 5.5], [-4.475, -0.861, 5.5], [-5.967, 1.723, 5.5], [0.0, -3.444, 5.5], [-1.492, -0.861, 5.5], [-1.492, -6.028, 5.5], [-5.967, -3.444, 5.5], [-1.492, -4.306, 5.5], [-2.983, -1.722, 5.5], [-4.475, 0.862, 5.5], [-5.967, -1.722, 5.5], [0.0, -1.722, 5.5], [0.0, -6.889, 5.5], [-4.475, -4.306, 5.5], [-2.984, -5.167, 7.028], [-4.475, -2.584, 7.028], [-5.967, 0.0, 7.028], [-0.0, -5.167, 7.028], [-1.492, -2.584, 7.028], [-2.984, 0.0, 7.028], [1.492, -7.751, 7.028], [-2.983, -3.445, 8.507], [-4.475, -0.861, 8.507], [-5.967, 1.722, 8.507], [-0.0, -3.445, 8.507], [-1.492, -0.861, 8.507], [-1.492, -6.029, 8.507], [-5.967, -3.445, 8.507], [-1.492, -4.306, 8.507], [-2.983, -1.722, 8.507], [-4.475, 0.861, 8.507], [-5.967, -1.722, 8.507], [-0.0, -1.722, 8.507], [-0.0, -6.89, 8.507], [-4.475, -4.306, 8.507], [-2.985, -5.162, 10.002], [-4.479, -2.587, 10.002], [-5.964, 0.004, 10.001], [0.002, -5.169, 10.001], [-1.493, -2.584, 10.001], [-2.983, 0.001, 10.004], [0.005, -0.003, 10.002], [-2.996, -3.434, 11.547], [-4.477, -0.851, 11.522], [-5.953, 1.729, 11.565], [0.004, -3.444, 11.546], [-1.495, -0.87, 11.522], [-1.483, -6.024, 11.533], [-5.971, -3.46, 11.56], [-1.49, -4.294, 11.52], [-2.996, -1.718, 11.549], [-4.465, 0.877, 11.556], [-5.973, -1.726, 11.521], [0.01, -1.73, 11.528], [0.004, -6.9, 11.55], [-4.478, -4.307, 11.582], [-2.902, -5.109, 12.998], [-4.541, -2.526, 12.991], [-5.929, -0.012, 12.984], [-0.008, -5.168, 12.974], [-1.501, -2.572, 12.986], [-2.975, -0.003, 12.983], [-0.033, -0.098, 12.996], [-8.365, -3.765, 15.118], [-9.292, 1.423, 15.11], [-5.822, -4.55, 15.235], [-8.811, -1.247, 15.135], [-6.896, 0.537, 15.149], [-10.882, -2.986, 15.25], [-6.324, -2.036, 15.125], [-11.824, 2.193, 15.107], [-11.225, -0.396, 15.197], [-10.326, 2.526, 17.334], [-9.788, -0.039, 17.331], [-7.837, 1.695, 17.329], [-9.34, -2.65, 17.321], [-7.336, -0.917, 17.303], [-12.818, 3.348, 17.339], [-6.864, -3.477, 17.326], [-12.286, 0.79, 17.323], [-11.803, -1.776, 17.355], [-8.328, -3.788, 19.491], [-9.322, 1.379, 19.491], [-5.842, -4.65, 19.491], [-8.825, -1.205, 19.491], [-6.836, 0.518, 19.491], [-10.814, -2.927, 19.491], [-6.339, -2.066, 19.491], [-11.809, 2.24, 19.491], [-11.311, -0.343, 19.491], [-10.317, 2.528, 21.619], [-9.82, -0.056, 21.619], [-7.831, 1.666, 21.619], [-9.322, -2.64, 21.619], [-7.334, -0.918, 21.619], [-12.803, 3.389, 21.619], [-6.836, -3.501, 21.619], [-12.306, 0.805, 21.619], [-11.809, -1.779, 21.619]]}, "structure_relaxed_by_DFT": {"cell_angstrom": [[-7.459, 2.584, 0.0], [1.492, -7.751, 0.0], [0.0, 0.0, 27.119]], "elements": ["B", "B", "B", "B", "B", "B", "B", "B", "B", "B", "B", "B", "B", "B", "V", "V", "V", "V", "V", "V", "V", "B", "B", "B", "B", "B", "B", "B", "B", "B", "B", "B", "B", "B", "B", "V", "V", "V", "V", "V", "V", "V", "B", "B", "B", "B", "B", "B", "B", "B", "B", "B", "B", "B", "B", "B", "V", "V", "V", "V", "V", "V", "V", "Ru", "Ru", "Ru", "Ru", "Ru", "Ru", "Ru", "Ru", "Ru", "Ru", "Ru", "Ru", "Ru", "Ru", "Ru", "Ru", "Ru", "Ru", "Ru", "Ru", "Ru", "Ru", "Ru", "Ru", "Ru", "Ru", "Ru", "Ru", "Ru", "Ru", "Ru", "Ru", "Ru", "Ru", "Ru", "Ru"], "positions_angstrom": [[-2.983, -3.444, 5.5], [-4.475, -0.861, 5.5], [-5.967, 1.723, 5.5], [0.0, -3.444, 5.5], [-1.492, -0.861, 5.5], [-1.492, -6.028, 5.5], [-5.967, -3.444, 5.5], [-1.492, -4.306, 5.5], [-2.983, -1.722, 5.5], [-4.475, 0.862, 5.5], [-5.967, -1.722, 5.5], [0.0, -1.722, 5.5], [0.0, -6.889, 5.5], [-4.475, -4.306, 5.5], [-2.984, -5.167, 7.028], [-4.475, -2.584, 7.028], [-5.967, 0.0, 7.028], [-0.0, -5.167, 7.028], [-1.492, -2.584, 7.028], [-2.984, 0.0, 7.028], [1.492, -7.751, 7.028], [-2.983, -3.445, 8.507], [-4.475, -0.861, 8.507], [-5.967, 1.722, 8.507], [0.0, -3.445, 8.507], [-1.492, -0.861, 8.507], [-1.492, -6.029, 8.507], [-5.967, -3.445, 8.507], [-1.492, -4.306, 8.507], [-2.983, -1.722, 8.507], [-4.475, 0.861, 8.507], [-5.967, -1.722, 8.507], [0.0, -1.722, 8.507], [0.0, -6.89, 8.507], [-4.475, -4.306, 8.507], [-2.985, -5.162, 10.011], [-4.479, -2.59, 10.008], [-5.963, 0.005, 10.008], [0.004, -5.171, 10.007], [-1.494, -2.585, 10.007], [-2.982, 0.001, 10.008], [0.007, -0.003, 10.01], [-2.991, -3.437, 11.549], [-4.475, -0.856, 11.514], [-5.954, 1.726, 11.564], [0.004, -3.445, 11.543], [-1.493, -0.87, 11.513], [-1.484, -6.029, 11.52], [-5.968, -3.459, 11.559], [-1.488, -4.297, 11.515], [-2.991, -1.723, 11.539], [-4.466, 0.87, 11.546], [-5.971, -1.727, 11.515], [0.009, -1.731, 11.523], [0.005, -6.899, 11.538], [-4.475, -4.308, 11.583], [-2.895, -5.135, 12.98], [-4.527, -2.521, 12.978], [-5.931, -0.026, 12.97], [-0.021, -5.169, 12.956], [-1.492, -2.563, 12.976], [-2.974, -0.009, 12.956], [-0.041, -0.087, 12.98], [-8.375, -3.761, 15.073], [-9.318, 1.423, 15.073], [-5.841, -4.571, 15.187], [-8.818, -1.236, 15.098], [-6.905, 0.53, 15.112], [-10.889, -2.95, 15.197], [-6.348, -2.022, 15.091], [-11.833, 2.214, 15.073], [-11.268, -0.38, 15.154], [-10.338, 2.535, 17.305], [-9.818, -0.036, 17.305], [-7.856, 1.691, 17.304], [-9.35, -2.643, 17.297], [-7.352, -0.909, 17.268], [-12.825, 3.373, 17.314], [-6.868, -3.48, 17.301], [-12.308, 0.806, 17.296], [-11.822, -1.769, 17.327], [-8.344, -3.782, 19.432], [-9.338, 1.385, 19.432], [-5.857, -4.643, 19.432], [-8.841, -1.198, 19.432], [-6.852, 0.524, 19.432], [-10.83, -2.921, 19.432], [-6.355, -2.06, 19.432], [-11.824, 2.247, 19.432], [-11.327, -0.337, 19.432], [-10.332, 2.534, 21.56], [-9.835, -0.05, 21.56], [-7.846, 1.672, 21.56], [-9.338, -2.634, 21.56], [-7.349, -0.911, 21.56], [-12.819, 3.395, 21.56], [-6.852, -3.495, 21.56], [-12.322, 0.811, 21.56], [-11.824, -1.772, 21.56]]}, "run_times": ["search of a film's placings with PET-MAD (99 atoms): 43 s on 16 vCPUs (AMD EPYC).", "r²SCAN+rVV10 relaxation of a slab, 5 runs (36 to 99 atoms): 24 to 175 s each on 16 vCPUs (AMD EPYC)."]}